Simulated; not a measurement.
{"formula": "Pt12AgSn3", "space_group": "P4/mmm", "property": "electric field gradients and quadrupole couplings", "method": {"name": "r²SCAN", "program": "our DFT code", "known_error": "In our tests on 74 crystals, 83 quadrupole couplings of various elements lay typically 10% from the measured ones, and within 25% four times in five, though small ones can be far off."}, "notes": ["The gradients are for atoms at rest. Vzz is the tensor's principal value of largest size. A site's number counts its element's sites in the structure's order. The gradients are calculated with harder PAW data than usual, which can change the gradients at elements other than Pt by about a tenth.", "Spin–orbit coupling is left out, which can move the gradients at and beside Pt and Sn. In our tests it moved some heavy elements' by next to nothing, and Bi's in Bi₂Se₃ by over half."], "caution": "Some of these results are doubtful; see the notes after them.", "structure": {"cell": {"a": 4.004, "c": 16.106}, "sites": [["Pt", "1a", 0, 0, 0], ["Pt", "1b", 0, 0, 0.5], ["Pt", "2g", 0, 0, 0.2513], ["Pt", "4i", 0, 0.5, 0.1239], ["Pt", "4i", 0, 0.5, 0.3746], ["Ag", "1c", 0.5, 0.5, 0], ["Sn", "1d", 0.5, 0.5, 0.5], ["Sn", "2h", 0.5, 0.5, 0.2439]], "relaxed_in": "r²SCAN", "starting_structure": "a calculated one from the Alexandria database"}, "values": {"sites": {"Ag": {"Vzz_1e21_V_per_m2": 0.55, "asymmetry": 0.0}, "Sn1": {"Vzz_1e21_V_per_m2": 0.55, "asymmetry": 0.0}, "Sn2": {"Vzz_1e21_V_per_m2": -0.96, "asymmetry": 0.0}}}, "ground_state": {"method": "r²SCAN", "program": "our DFT code", "energy_above_hull_meV_per_atom": 21, "magnetic_order": "none"}, "notes_on_the_results": {"notes": ["At Pt1, a coarser mesh of k-points changes the gradient by 7%.", "By Löwdin's projections, Pt2's d orbitals hold 9.06 electrons, and dxy + dx²−y² − (dxz + dyz)/2 − dz² is +0.02, with z along the axis of Vzz; Pt3's d orbitals hold 9.06 electrons, and dxy + dx²−y² − (dxz + dyz)/2 − dz² is +0.01, with z along the axis of Vzz; Pt5's d orbitals hold 9.05 electrons, and dxy + dx²−y² − (dxz + dyz)/2 − dz² is +0.03, with z along the axis of Vzz. These counts move charge from anions to cations, so they compare only between sites with like neighbours, and to about 0.03 electron. A positive imbalance makes Vzz more positive, but uneven p orbitals, which aren't counted, often outweigh it.", "The gradient at Pt1, Pt2, Pt3, Pt4 and Pt5 is what is left of large parts that cancel. In our repeats of gradients over 0.3 × 10²¹ V/m² that passed our other checks, our DFT code's and VASP's sizes differed by over a quarter at 3 of 36 sites of Pd and 12 of 55 of Pt.", "At Ag, Sn1 and Sn2, a coarser mesh of k-points may change the gradient by up to a quarter, or by 0.04 × 10²¹ V/m² where it is small."]}, "run_times": {"this_property": ["Our DFT code, r²SCAN single point with electric field gradients (16 atoms, 726 k-points, 800 eV cutoff): 78 s on 16 vCPUs (Intel Xeon).", "Our DFT code, r²SCAN single point with electric field gradients (16 atoms, 324 k-points, 800 eV cutoff): 86 s on 4 vCPUs (Intel Xeon).", "Our DFT code, r²SCAN single point (16 atoms, 864 k-points): 57 s on 16 vCPUs (Intel Xeon).", "Together these used 42 vCPU-minutes."]}}